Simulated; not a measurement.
{"formula": "KNp(AsO4)2", "space_group": "C2/m", "property": "relaxed structure and formation energy", "method": {"name": "r²SCAN", "program": "dft", "known_error": "On compounds of Pa to Cm in our tests, with or without rVV10, it missed over 50 measured formation enthalpies by 0.07 to 0.08 eV per atom and 147 volumes by 2.2% on average."}, "notes": ["A learned potential took the relaxation's first steps, and DFT finished it. No distortion of lower symmetry was looked for, except any that an order of spins or orbitals brings, so the crystal may be unstable against one.", "The values with spin–orbit coupling rest on a further run, with no atom moved and the spins started along c. All the others leave it out. With Pa to Cm we haven't tested the coupling's effect on the formation energy against measurement, and it can differ much between functionals and between programs.", "The hull is built from a list of measured and predicted phases of these elements, in the same method. Most of those were relaxed by a learned potential and then loosely by DFT, which in a few left the potential's cell as it was.", "In our tests the cohesive energies of Th to Cm missed by up to 1 eV per atom.", "A label such as O1 counts that element's sites, in the structure's order.", "The formation energy is relative to bcc K, α-Np, black As (not its usual form) and O₂ molecules.", "Our list of phases has no other structure of this formula, so none was compared.", "A partly filled 5f shell has several states in r²SCAN, and a calculation can end in one that is up to 0.1 eV per atom above the lowest, with another gap and another ranking of the magnetic orders. An order of the 5f electrons can distort a crystal far more here than it really does: in our tests it strained a cubic one by 3.5%.", "The moments on neptunium are the spins alone, without the orbital moment, which opposes the spin and is usually as large or larger. The real moments on neptunium, and their order, may be quite different, or they may vanish.", "Neptunium has no stable isotope, so this crystal is radioactive.", "With spin–orbit coupling a gap in r²SCAN is usually too narrow, so it needn't be nearer the real one than the gap without.", "r²SCAN can choose the wrong magnetic order, or give one to a crystal that really has none."], "caution": "Some of these results are doubtful; see the notes after them.", "structure": {"cell": {"a": 9.816, "b": 5.593, "c": 7.619, "beta": 91.45}, "sites": [["K", "2a", 0, 0, 0], ["Np", "2c", 0, 0, 0.5], ["As", "4i", 0.3253, 0, 0.2409], ["O", "4i", 0.1621, 0, 0.309], ["O", "4i", 0.3401, 0, 0.0291], ["O", "8j", 0.0977, 0.2579, 0.6583]], "relaxed_in": "r²SCAN", "before_relaxation": {"source": "a calculated one from the Alexandria database", "space_group": "P-3m1", "cell": {"a": 5.722, "c": 7.89}, "sites": [["K", "1a", 0, 0, 0], ["Np", "1b", 0, 0, 0.5], ["As", "2d", "1/3", "2/3", 0.2501], ["O", "2d", "1/3", "2/3", 0.0402], ["O", "6i", 0.1711, 0.8289, 0.3369]]}}, "values": {"formation_energy_eV_per_atom": -1.991, "energy_above_hull_meV_per_atom": 42, "cohesive_energy_eV_per_atom": 4.8, "band_gap_eV": 1.0, "gap_is_direct": false, "least_direct_gap_eV": 1.03, "density_g_per_cm3": 4.4, "volume_Å3_per_atom": 17.42, "magnetic_order": "ferromagnetic", "kind_of_order_is_decided_in_this_method": false, "net_moment_μB_per_formula_unit": 2.0, "formation_energy_with_spin_orbit_eV_per_atom": -2.005, "band_gap_with_spin_orbit_eV": 0.83, "dimensions_of_bonding": 3, "is_polar": false, "nearest_neighbours_Å": {"As–O": 1.62, "Np–O": 2.1, "K–O": 2.81}, "neighbours": {"K": "12 O (2 at 2.81 and 10 at 3.15 to 3.34 Å, the nearest two 180° apart)", "Np": "6 O (4 at 2.10 and 2 at 2.18 Å) [NpO₆ octahedron, angles 87 to 93°]", "As": "4 O (1 at 1.62, 1 at 1.70 and 2 at 1.72 Å) [AsO₄ tetrahedron, angles 104 to 114°]", "O1": "1 As at 1.70 Å, 1 Np at 2.18 Å and 1 K at 2.81 Å", "O2": "1 As at 1.62 Å and 3 K (2 at 3.22 and 1 at 3.34 Å)", "O3": "1 As at 1.72 Å, 1 Np at 2.10 Å and 1 K at 3.15 Å"}, "shortest_distances_of_other_pairs_Å": {"K–As": 3.64, "K–Np": 3.81}, "lowest_mixture_of_other_formulas": [{"formula": "NpO(AsO4)", "space_group": "C2/c", "share_of_atoms": 0.583, "formation_energy_eV_per_atom": -2.292, "structure_is_from": "Alexandria"}, {"formula": "KAsO3", "space_group": "Pbcn", "share_of_atoms": 0.417, "formation_energy_eV_per_atom": -1.671, "structure_is_from": "the Materials Project"}], "energy_above_that_mixture_meV_per_atom": 42}, "notes_on_the_results": {"notes": ["The crystal's relaxation began in space group P-3m1 with 12 atoms in the primitive cell, and didn't keep that symmetry.", "Through its 6 O, Np shares corners with 6 As. Through its 4 O, As shares corners with 3 Np. That count leaves out K.", "The magnetic order is undecided, since the lowest states are too close to rank with confidence.", "The starting structure's symmetry leaves electrons in a partly filled degenerate level, so strains that split it were tried too, and led to this state.", "Spin–orbit coupling, which the search of orders leaves out, splits an f shell's levels by itself, so the real crystal may gain nothing by distorting.", "The band gap is indirect, from a point near k = (0, 0.39, 0) to the zone-boundary point k = (1, 0, 0). Both edges of the gap belong to the majority spin. The least direct gap within one spin lies at a point near k = (0, 0.47, 0). r²SCAN puts the filled 5f levels of neptunium too high and the empty ones too low, so the real gap may be much wider than r²SCAN's, as it was by 1.5 to 2 eV in our tests of three dioxides. Here k is in the reciprocal axes of the conventional cell."]}, "run_times": {"relaxation_and_ground_state": ["The learned potential PET-OMat, first guess at the structure, which DFT may not use (12 atoms): 10 s on 4 vCPUs (Intel Xeon).", "r²SCAN single point, 8 runs (12 atoms): from 15 s (144 k-points, light settings) to 72 s (100 k-points, spin-polarised, light settings) on 4 vCPUs (Intel Xeon), summing to 6.3 min.", "r²SCAN single point, 23 runs (spin-polarised): from 12 s (24 atoms, 48 k-points, light settings) to 87 s (24 atoms, 72 k-points, light settings) on 16 vCPUs (Intel Xeon), summing to 16 min.", "r²SCAN relaxation, 3 runs (spin-polarised): from 85 s (12 atoms, 240 k-points, 7 steps) to 6.6 min (24 atoms, 45 k-points, 13 steps) on 16 vCPUs (Intel Xeon), summing to 11 min.", "r²SCAN single point with band energies, 3 runs (12 atoms, 180 k-points, spin-polarised): from 26 s (bands at 15 k-points) to 37 s (bands at 87 k-points) on 16 vCPUs (Intel Xeon), summing to 97 s.", "r²SCAN single point with band energies (12 atoms, 36 k-points, bands at 18 k-points, spin-polarised): 43 s on 4 vCPUs (Intel Xeon).", "r²SCAN+SOC single point with band energies, 2 runs (12 atoms, 36 k-points): 45 s (bands at 18 k-points) and 11 min (with a search for the band edges over many further k-points) on 16 vCPUs.", "Together these used 11 vCPU-hours."]}}